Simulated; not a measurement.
{"formula": "YCdInS4", "space_group": "Imma", "property": "spin–orbit splittings at the band edges", "method": {"name": "r²SCAN with spin–orbit coupling", "program": "dft", "known_error": "In our tests on 11 semiconductors with no atom heavier than tellurium, r²SCAN's split-off energies were typically 5% under the measured ones (in Carrier and Wei, arXiv:cond-mat/0403409), while its gaps are usually too narrow, and its spin splittings have had only one test against measurement (Sakano et al., arXiv:1205.3005)."}, "notes": ["The bands, and so the gap, were made self-consistent with spin–orbit coupling, with no atom moved.", "The crystal has an inversion, which with time reversal keeps every level twofold, so no band's spins are split.", "The remaining notes are on the crystal's structure and ground state.", "The gap in r²SCAN is typically 20 to 30% too narrow, by our tests."], "caution": "Some of these results are doubtful; see the notes after them.", "values": {"r²SCAN_gap_without_the_coupling_eV": 1.63, "r²SCAN_gap_with_the_coupling_eV": 1.62, "valence_top_at": "Γ", "conduction_bottom_at": "Γ", "valence_spin_splitting_meV": 0, "valence_spin_splitting_coefficient_α_eV_Å": 0, "conduction_spin_splitting_meV": 0, "conduction_spin_splitting_coefficient_α_eV_Å": 0}, "structure": {"cell": {"a": 7.812, "b": 7.873, "c": 11.12}, "sites": [["Y", "4a", 0, 0, 0], ["Cd", "4e", 0, 0.25, 0.6239], ["In", "4c", 0.25, 0.25, 0.25], ["S", "8h", 0, 0.0223, 0.2469], ["S", "8i", 0.2385, 0.25, 0.0109]], "relaxed_in": "r²SCAN", "starting_structure": "a calculated one from the Alexandria database"}, "ground_state": {"method": "r²SCAN", "program": "dft", "energy_above_hull_meV_per_atom": 31, "magnetic_order": "none"}, "notes_on_the_results": {"notes": ["Without the coupling, the valence edge at Γ has three levels within 152 meV. With it, the second pair of levels there lies 86 meV lower than the first, and the third 191 meV lower. The closest fit to one threefold level has a split-off energy of 101 meV. That doesn't count as a value, since without the coupling another level lies only 162 meV beyond them, and may be among those pairs.", "Without the coupling, the conduction edge isn't a threefold level that lies clear of the other bands, so it gets no split-off energy."]}, "run_times": {"this_property": ["r²SCAN+SOC single point with band energies (14 atoms, 3×3×3 k-mesh, with a search for the band edges over many further k-points): 8 s on 16 vCPUs (AMD EPYC)."]}}